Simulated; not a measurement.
{"title": "Ca dissolved in Mo₃Al", "series": ["Ca in intermetallic compounds, on a host atom's site", "Guests in Mo₃Al, on the Al site", "Guests in Mo₃Al, on the Mo site"], "method": "Plane-wave PAW DFT in our DFT code, in a neutral periodic cell of the ideal crystal, of fixed size, at 0 K, with no zero-point energy or spin–orbit coupling. The learned potential PET-MAD-S 1.6 proposed starting structures, and gives none of the values. r²SCAN relaxed them with quicker settings: a 2×2×2 k-mesh, a smearing of 0.2 eV, coarser grids, larger cores for a host's late metals, and plane waves that fade out around 390 eV. r²SCAN's energies are single points at those structures, on a 5×5×5 mesh (interpolated from a coarser one) with that cutoff at 450 eV and a search for lower electronic and magnetic states, and are extrapolated from a smearing of 0.1 eV to none. PBEsol, RPBE and optB86b-vdW gave single points on the coarse mesh, with spin only where r²SCAN has moments and with those structures stretched to each one's own lattice, and take r²SCAN's correction for the mesh.", "definitions": "A solution energy is that of putting one guest atom in the crystal, and is positive where that costs energy. The guest comes from face-centred cubic Ca. A removed host atom goes to a reservoir at either of two limits. Each is where the host meets that pure element (body-centred cubic Mo; face-centred cubic Al) or, if that comes first, where the other element's vacancies cost nothing. Each method has its own limits, which are named as in r²SCAN. These are outer bounds, which ignore antisites, the host's other compounds and any that the guest would form. A relaxation volume is by how much the defect would swell a free crystal, from the cell's pressure. The strain energy is roughly what that swelling would take off the solution energy, and hasn't been taken off. A route's highest saddle includes the making of any vacancy, and so is its activation energy in equilibrium, along its easiest direction. Routes and sites that aren't listed aren't compared, and may be lower.", "known_errors": "These solution energies haven't been checked against measurements. In compounds, activation energies were on average 51% off the measured ones, and 9 of 10 were too high. That misses our mark for the values. In tests, a final mesh 1.6 times as dense moved 9 solution energies by 0.03 eV on average (0.9% of their size, and 0.06 eV at most). Cells of twice the size moved 15 solution energies by 0.05 eV on average (1.4% of their size, and 0.19 eV at most). VASP in our DFT code's place moved 9 solution energies by 0.01 eV on average (0.3% of their size, and 0.03 eV at most).", "doubts": ["Some of these results are doubtful; see the notes after them."], "host": {"name": "Mo₃Al", "structure": "Cr₃Si type (A15)", "space_group": "Pm-3n (223)", "r²SCAN lattice constants, Å": [4.947, 4.947, 4.947], "r²SCAN bulk modulus, GPa": 235, "supercell": "128 sites, at least 13.99 Å from their images", "formation energy, eV per atom": {"r²SCAN": -0.26, "PBEsol": -0.24, "RPBE": -0.23, "optB86b-vdW": -0.23}, "r²SCAN mean Bader charges, e": {"Mo": -0.39, "Al": 1.18}, "r²SCAN chemical potentials, in eV from the pure elements'": {"Mo-rich": {"Mo": 0.0, "Al": -1.03}, "Al-rich": {"Mo": -0.34, "Al": 0.0}}}, "sites": {"on the Mo site": {"solution energy, eV": {"against pure Mo": {"r²SCAN": 3.46, "PBEsol": 3.23, "RPBE": 3.38, "optB86b-vdW": 3.06}, "Mo-rich": {"r²SCAN": 3.46, "PBEsol": 3.23, "RPBE": 3.38, "optB86b-vdW": 3.06}, "Al-rich": {"r²SCAN": 3.12, "PBEsol": 2.91, "RPBE": 3.07, "optB86b-vdW": 2.76}}, "agreement": "r²SCAN, PBEsol, RPBE and optB86b-vdW put its value against pure Mo from 3.06 to 3.46 eV, a spread of 12% of r²SCAN's value.", "in r²SCAN": {"guest's nearest atoms' distances, Å": {"Mo": [2.55, 2.55, 3.09, 3.09, 3.09, 3.09, 3.09, 3.09, 3.09, 3.09], "Al": [2.81, 2.81, 2.81, 2.81]}, "guest's Bader charge, e": 1.02, "guest's Bader volume, Å³": 10.6, "guest's moment, μB": 0.0, "relaxation volume, Å³": 8.5, "those distances in the perfect crystal, Å": {"Mo": [2.47, 2.47, 3.03, 3.03, 3.03, 3.03, 3.03, 3.03, 3.03, 3.03], "Al": [2.77, 2.77, 2.77, 2.77]}, "guest's distance from the site, Å": 0.0, "largest move of a host atom, Å": 0.08, "strain energy of the fixed cell, eV": 0.03, "atoms around the guest (x y z from it, Å)": "Mo 2.55 0.00 0.00; Mo -2.55 0.00 0.00; Al 1.25 2.52 0.00; Al -1.25 0.00 -2.52; Al 1.25 -2.52 0.00; Al -1.25 0.00 2.52; Mo 1.27 1.24 -2.53; Mo -1.28 -2.53 1.24; Mo 1.27 -1.24 2.53; Mo 1.27 -1.24 -2.53; Mo -1.27 2.53 -1.24; Mo -1.27 2.53 1.24; Mo -1.28 -2.53 -1.24; Mo 1.27 1.24 2.53"}}, "on the Al site": {"solution energy, eV": {"against pure Al": {"r²SCAN": 4.91, "PBEsol": 4.59, "RPBE": 4.73, "optB86b-vdW": 4.38}, "Mo-rich": {"r²SCAN": 3.89, "PBEsol": 3.63, "RPBE": 3.81, "optB86b-vdW": 3.47}, "Al-rich": {"r²SCAN": 4.91, "PBEsol": 4.59, "RPBE": 4.73, "optB86b-vdW": 4.38}}, "agreement": "r²SCAN, PBEsol, RPBE and optB86b-vdW put its value against pure Al from 4.38 to 4.91 eV, a spread of 11% of r²SCAN's value.", "in r²SCAN": {"guest's nearest atoms' distances, Å": {"Mo": [2.84, 2.84, 2.84, 2.84, 2.84, 2.84, 2.84, 2.84, 2.84, 2.84, 2.84, 2.84]}, "guest's Bader charge, e": 1.03, "guest's Bader volume, Å³": 10.3, "guest's moment, μB": 0.0, "relaxation volume, Å³": 8.8, "those distances in the perfect crystal, Å": {"Mo": [2.77, 2.77, 2.77, 2.77, 2.77, 2.77, 2.77, 2.77, 2.77, 2.77, 2.77, 2.77]}, "guest's distance from the site, Å": 0.0, "largest move of a host atom, Å": 0.08, "strain energy of the fixed cell, eV": 0.03, "atoms around the guest (x y z from it, Å)": "Mo 0.00 -2.55 1.24; Mo -1.24 0.00 2.55; Mo -2.55 1.24 0.00; Mo -2.55 -1.24 0.00; Mo 1.25 0.00 -2.55; Mo 0.00 2.55 -1.24; Mo 2.56 -1.24 0.00; Mo 0.00 -2.55 -1.24; Mo -1.24 0.00 -2.56; Mo 0.00 2.56 1.24; Mo 1.25 0.00 2.56; Mo 2.56 1.25 0.00"}}}, "compared": {"Mo-rich": {"lowest of these sites": {"r²SCAN": "Mo site", "PBEsol": "Mo site", "RPBE": "Mo site", "optB86b-vdW": "Mo site"}, "each route's highest saddle over the guest on its lowest site, eV": {"by Mo vacancies": {"r²SCAN": 6.07, "PBEsol": 6.07, "RPBE": 5.54, "optB86b-vdW": 5.8}}}, "Al-rich": {"lowest of these sites": {"r²SCAN": "Mo site", "PBEsol": "Mo site", "RPBE": "Mo site", "optB86b-vdW": "Mo site"}, "each route's highest saddle over the guest on its lowest site, eV": {"by Mo vacancies": {"r²SCAN": 5.72, "PBEsol": 5.75, "RPBE": 5.23, "optB86b-vdW": 5.5}}}}, "notes_on_the_results": {"doubts": ["The route by Mo vacancies has doubts, which its own record lists."]}, "run_times": ["r²SCAN relaxation of the perfect supercell, in our DFT code (128 atoms): 73 s on 16 vCPUs (AMD EPYC).", "r²SCAN single points at the full cutoff, on the fine mesh with a search for lower electronic states, and on the coarse mesh, in our DFT code, 3 runs (128 atoms): 38 to 52 s each on one H100.", "single points in PBEsol, RPBE, optB86b-vdW, in our DFT code, 3 runs (128 atoms): 11 to 12 s each on one H100.", "relaxations of a reference crystal or molecule in each functional, in our DFT code, 8 runs (1 to 8 atoms): 5 to 21 s each on 8 vCPUs (AMD EPYC, Intel Xeon 6975P-C).", "a search for single sites' forms with the learned potential PET-MAD-S 1.6, which only proposes structures, 2 runs (128 atoms): 86 to 125 s each on 4 vCPUs (AMD EPYC).", "r²SCAN relaxations of one site, in our DFT code, 2 runs (128 atoms): 131 to 164 s each on 8 vCPUs (AMD EPYC 9755)."]}